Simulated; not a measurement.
{"formula": "TlMnTiCl6", "space_group": "Cc", "property": "orbital make-up of the electronic states", "method": {"name": "r²SCAN+U+rVV10 (U = 1.7 eV on Mn and 1.4 eV on Ti), with Löwdin's projections of the states", "program": "our DFT code", "known_error": "In our tests on eleven compounds of Cr to Ni, VASP's U, which acts on other orbitals than our DFT code's, gave the d states 1 to 9 points more of the valence edge, in one made the lowest empty state another band's, and moved the d states' centre up by up to 0.4 eV and the anion's p down by up to 0.6 in the five where those were compared, while another choice of orbitals often changes a share by 10 to 60% of itself."}, "notes": ["Our DFT code projects the states on free atoms' orbitals, made orthogonal by Löwdin's method, and our own script averages over energy, so counts and shares are approximate.", "A shell's centre is the mean energy of the middle 80% of its filled states, over all its element's atoms, and its marks are the means around their 10% and 90% points. Its count includes its share of the bonds, so a formally empty shell has one too.", "Energies are from the valence-band top, and states are counted down to −12 eV, or −17 for Tl 6s, Tl 6p, Ti 3d and Cl 3p. A shell may have gaps between its marks, so its centre is a mean and needn't be a level. Weight in a distant band can pull a mark far out, and the centre too.", "The U lowers the filled states of the shell that it acts on and raises the empty ones, so these figures depend on its size.", "The shares of the highest filled and the lowest empty state are means over any states that are degenerate with them. Those within 0.3 eV can differ, since a flatter band nearby can outweigh that state.", "The rest of the states lies in shells that aren't named, such as most elements' outer s, or in no orbital, as between the atoms. Most metals' empty p shells aren't projected on, so their neighbours' counts and shares take in part of that weight.", "These states are calculated without spin–orbit coupling, which would split Tl 6p.", "The remaining notes are on the crystal's structure and ground state.", "The crystal's structure is within 0.1 Å of space group P-31c.", "In our tests on five chlorides and bromides, the gap in r²SCAN with a U was up to 1.5 eV too narrow.", "r²SCAN+U+rVV10 can choose the wrong magnetic order, or give one to a crystal that really has none.", "With a U, an order of the d orbitals can distort a crystal far more than it really does."], "caution": "The crystal's structure or ground state is in some doubt; see the notes after the results.", "structure": {"cell": {"a": 6.493, "b": 11.254, "c": 13.61, "beta": 90.1}, "sites": [["Tl", "4a", 0, 0.0005, 0], ["Mn", "4a", 0.0064, 0.3351, 0.75], ["Ti", "4a", 0.002, 0.3328, 0.25], ["Cl", "4a", 0.1247, 0.495, 0.144], ["Cl", "4a", 0.1813, 0.189, 0.1474], ["Cl", "4a", 0.1976, 0.1841, 0.6465], ["Cl", "4a", 0.3086, 0.3148, 0.3529], ["Cl", "4a", 0.3209, 0.3095, 0.856], ["Cl", "4a", 0.3756, 0.0068, 0.853]], "relaxed_in": "r²SCAN+U+rVV10 (U = 1.7 eV on Mn and 1.4 eV on Ti)", "starting_structure": "a calculated one from the Alexandria database"}, "values": {"filled_shells": {"Tl 6s": {"electrons_per_atom": 2.0, "centre_eV": -3.72, "lower_mark_eV": -5.5, "upper_mark_eV": -1.3}, "Tl 6p": {"electrons_per_atom": 0.7, "centre_eV": null, "lower_mark_eV": null, "upper_mark_eV": -2.2}, "Mn 3d": {"electrons_per_atom": 5.2, "centre_eV": -3.44, "lower_mark_eV": -4.8, "upper_mark_eV": -1.3}, "Ti 3d": {"electrons_per_atom": 2.4, "centre_eV": -2.52, "lower_mark_eV": null, "upper_mark_eV": -0.1}, "Cl 3p": {"electrons_per_atom": 5.5, "centre_eV": -3.18, "lower_mark_eV": -4.7, "upper_mark_eV": -1.8}}, "shares_within_0.3_eV_of_the_valence_band_top_percent": {"Ti 3d": 73, "Cl 3p": 22, "Mn 3d": 2, "Tl 6p": 1, "the rest": 2}, "shares_within_0.3_eV_of_the_conduction_band_bottom_percent": {"Ti 3d": 86, "Cl 3p": 10, "Tl 6p": 1, "the rest": 2}, "shares_of_the_highest_filled_state_percent": {"Ti 3d": 71, "Cl 3p": 25, "Mn 3d": 2, "the rest": 1}, "shares_of_the_lowest_empty_state_percent": {"Ti 3d": 87, "Cl 3p": 6, "Tl 6p": 4, "the rest": 3}, "other_spins_edge_below_the_valence_band_top_eV": 0.96, "other_spins_edge_above_the_conduction_band_bottom_eV": 0.63, "top_and_bottom_have_opposite_spins": false}, "ground_state": {"method": "r²SCAN+U+rVV10", "program": "our DFT code", "energy_above_hull_meV_per_atom": 24, "magnetic_order": "ferromagnetic", "kind_of_order_is_decided_in_this_method": false}, "notes_on_the_results": {"notes": ["Part of Tl 6p lies far down, among the s bands, which pull its lower mark down to −15.5 eV, and can pull its centre too, which comes out at −6.33 eV, so neither is given as a value.", "Part of Ti 3d lies far down, among the s bands, which pull its lower mark down to −7.4 eV, so that isn't given as a value.", "The remaining notes are on the crystal's structure and ground state.", "The crystal's relaxation began in space group P-31c with 18 atoms in the primitive cell, and didn't keep that symmetry.", "The magnetic order is undecided, since the lowest states are too close to rank with confidence.", "The gap depends on the order: in r²SCAN+U+rVV10 and on the same k-points, another state, with opposed spins and no net moment, has a gap that is 0.07 eV wider.", "The electrons with a U may settle in several states, and this is the lowest that a search found in this cell."]}, "run_times": {"this_property": ["Our DFT code, r²SCAN+U+rVV10 single point with density of states (18 atoms, 75 k-points, 400-point k-mesh for the density of states, spin-polarised): 5.0 min on 16 vCPUs (Intel Xeon)."]}}